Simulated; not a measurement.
{"formula": "NdPO4", "space_group": "P2_1/c", "property": "the electronic and static permittivities, Born charges and optical vibrations at Γ", "method": {"name": "the dielectric response, starting from the crystal as relaxed in PBE0", "program": "our DFT code", "run_in": "PBE0", "as_run": ["Our DFT code calculated the response to a field and the vibrations at Γ by perturbation theory in PBE0, for the relaxed crystal. The force constants come from a coarser k-mesh than usual, and are corrected by the change that r²SCAN shows between the two."], "by_quantity": ["birefringence: PBE0, of the electrons alone, at long wavelengths; in size", "refractive index: PBE0, of the electrons alone, at long wavelengths"], "in_general": "Perturbation theory gives the electronic permittivity and, except in most magnets, the Born charges. Where it can't take the ground state's functional, another stands in. Harmonic vibrations give the ions' part. Against measurements, r²SCAN's electronic permittivity was typically 5% off (HSE06's 2%), at worst 31% high or 66% low, and the top frequency 3%. Across 120 crystals, r²SCAN's static permittivity was typically 4% off below 20, and 21% above. Our DFT code gives the electrons' response and force constants. A repeat uses VASP. Our own scripts take slopes where runs give only forces or Berry phases, impose symmetry and sum rules, find the modes, and apply Gonze and Lee's formulas.", "caveats": ["Our PAW files hold the 4f electrons of Nd in the core, as those of a trivalent ion, so its 4f moments and levels are left out unless a method treats that shell by name."]}, "notes": ["Our DFT code calculated the response to a field and the vibrations at Γ by perturbation theory in PBE0, for the relaxed crystal. The force constants come from a coarser k-mesh than usual, and are corrected by the change that r²SCAN shows between the two."], "structure": {"cell": {"a": 6.408, "b": 6.987, "c": 8.139, "beta": 125.93}, "sites": [["Nd", "4e", 0.1864, 0.1568, 0.2838], ["P", "4e", 0.3079, 0.6612, 0.1967], ["O", "4e", 0.1171, 0.669, 0.6181], ["O", "4e", 0.1887, 0.5048, 0.2498], ["O", "4e", 0.337, 0.6023, 0.0292], ["O", "4e", 0.4165, 0.2114, 0.1257]], "relaxed_in": "PBE0", "starting_structure": "a measured one from the Crystallography Open Database"}, "values": {"electronic_permittivity": 3.16, "static_permittivity": 10.9, "refractive_index": 1.777, "birefringence": 0.066, "lowest_optical_vibration_at_Γ_in_cm⁻¹": 89, "highest_vibration_at_Γ_without_the_longitudinal_shift_in_cm⁻¹": 1116, "highest_vibration_at_Γ_with_the_longitudinal_shift_in_cm⁻¹": 1195}, "notes_on_the_results": {"notes": ["Electronic permittivity ε∞, with the ions held: 3.08 along b, and from 3.08 to 3.32 in the plane of a and c, with a mean of 3.16. Well below the gap and above the vibrations, the mean gives a refractive index of 1.777, and the birefringence is 0.066.", "Born charges in e, as means over directions: Nd +4.07, P +3.59 (principal values +3.27, +3.39 and +4.11), O1 −1.93 (principal values −2.55, −1.73 and −1.52), O2 −1.92 (principal values −2.80, −1.89 and −1.07), O3 −1.92 (principal values −2.71, −1.83 and −1.23), O4 −1.88 (principal values −2.68, −1.92 and −1.05).", "Static permittivity, with the ions free and the cell held: 9.77 along b, and from 10.3 to 12.6 in the plane of a and c, with a mean of 10.9. Of the 7.72 that the ions add to the mean, 1.37 comes from the vibration at 203 cm⁻¹ (kinetic energy 54% O and 40% Nd), 1.11 from that at 181 cm⁻¹ (68% O and 23% Nd) and 1.05 from that at 162 cm⁻¹ (67% O, 23% Nd and 10% P). The lowest vibration that adds 0.1 or more is at 93 cm⁻¹ (84% Nd and 12% O), and adds 0.14. The polar vibrations' mean frequency, weighted by what each adds and taken over inverse squares, is 180 cm⁻¹.", "Optical vibrations at Γ, without the longitudinal shift, run from 89 to 1116 cm⁻¹, and number 69. The lowest one's kinetic energy is 85% Nd and 12% O, and the highest one's 58% O and 42% P. With the field that a long polar wave brings, the highest frequency in any direction is 1195 cm⁻¹."]}, "run_times": {"this_calculation": ["Our DFT code, PBE0 DFPT Γ-point phonons with their ground state (24 atoms, 12 k-points): 36 min on 16 vCPUs (Intel Xeon).", "Our DFT code, r²SCAN DFPT Γ-point phonons with their ground state, 2 runs (24 atoms): 2.4 min (12 k-points) and 4.5 min (36 k-points) on 16 vCPUs (AMD EPYC).", "Our DFT code, PBE0 single point (24 atoms, 12 k-points): 29 s on 16 vCPUs (AMD EPYC).", "Our DFT code, PBE0 DFPT permittivity and Born charges with their ground state (24 atoms, 12 k-points): 11 min on 16 vCPUs (Intel Xeon).", "Together these used 14 vCPU-hours."]}}